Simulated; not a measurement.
{"formula": "Ba3SbN", "space_group": "P6_3/mmc", "property": "point defect", "of": {"defect": "N vacancy"}, "method": {"name": "r²SCAN+rVV10 supercell at one k-point, searched from several starting structures in PBEsol, relaxed in VASP, given its energies by single points in our DFT code, corrected for its size, and set against HSE06's band edges", "program": "VASP 6.6.1 for the supercells' structures, with our DFT code for their energies, our DFT code for the band edges and the permittivity, and pydefect 0.10.1 for the correction", "known_error": "Seven anion vacancies' levels were 0.6 eV from measured ones on average; formation energies were 0.5 eV off for Schottky and Frenkel pairs, nearly all in halides, and a like calculation of neutral oxygen vacancies was 0.8 eV off. All those tests but the oxygen vacancies' had VASP's energies for the supercells, and not our DFT code's. The cells weren't relaxed again in our DFT code, which would usually change the energies only slightly. A capture's relaxation and emission peak are more sensitive to that."}, "notes": ["Charges from +3 to +1 were calculated, in a supercell of 50 atoms whose images lie 10.0 Å apart. There, at one mean-value k-point, away from Γ, VASP relaxed six defect structures with PBEsol, and then, with r²SCAN+rVV10, the best at each charge that the defect held. A relaxation stops, often at its first step in the second functional, once it is predicted to gain under 4 meV more in the first or 8 meV in the second, and that gain is counted. One that runs out of steps may have up to 50 meV left. The size correction (after Kumagai and Oba) uses a static permittivity of 25 to 49 by axis.", "The remaining notes are on the crystal's structure and ground state.", "Without spin–orbit coupling, a narrow gap in r²SCAN+rVV10 of a compound of Sb, Te, Hg or Tl can be too wide as well as too narrow."], "caution": "Some of these results are doubtful; see the notes after them.", "values": {"host_band_gap_eV": 1.43, "stable_charges": [3, 2, 1, 0], "further_charges_may_be_stable": true, "transition_levels": [{"charges": "+3/+2", "above_valence_band_eV": 0.3, "below_conduction_band_eV": 1.13}, {"charges": "+2/+1", "above_valence_band_eV": 1.22, "below_conduction_band_eV": 0.21}, {"charges": "+1/0", "above_valence_band_eV": 1.43, "below_conduction_band_eV": 0.01, "kind": "shallow donor"}], "formation_energy_with_fermi_level_at_valence_band_top_eV": {"+3": -2.34, "+2": -2.04, "+1": -0.82, "0": 0.61}, "formation_energy_with_fermi_level_in_mid_gap_eV": -0.61, "growth_for_these_energies": {"favours_the_defect": "most", "chemical_potentials_from_elements_at_0_K_eV": {"N": -2.3}, "in_equilibrium_with": ["elemental Ba", "solid Ba₅Sb₃ from the Materials Project"]}, "opposite_growth": {"chemical_potentials_from_elements_at_0_K_eV": {"N": -1.03}, "in_equilibrium_with": ["N₂ gas at 1000 K and 1 bar"], "adds_to_formation_energy_eV": 1.27}, "unpaired_electrons": {"+3": 0, "+2": 1, "+1": 0}, "capture_of_a_carrier": {"charge_before": 3, "captures": "electron", "zero_phonon_line_eV": 1.13, "relaxation_energy_eV": 0.41, "mean_phonon_energy_meV": 23, "huang_rhys_factor": 17.7, "classical_barrier_to_nonradiative_capture_eV": 0.32, "emission_peak_if_radiative_eV": 0.72, "emission_width_at_300_K_eV": 0.35}}, "structure": {"cell": {"a": 7.529, "c": 6.627}, "sites": [["Ba", "6h", 0.8396, 0.6792, 0.25], ["Sb", "2c", "1/3", "2/3", 0.25], ["N", "2a", 0, 0, 0]], "relaxed_in": "r²SCAN+rVV10", "starting_structure": "a calculated one from the Materials Project"}, "ground_state": {"method": "r²SCAN+rVV10", "program": "our DFT code", "energy_above_hull_meV_per_atom": 0, "magnetic_order": "none"}, "notes_on_the_results": {"notes": ["Aligned by the mean electrostatic potential, HSE06's valence-band top lies 0.28 eV below r²SCAN+rVV10's, and its conduction-band bottom 0.24 eV above r²SCAN+rVV10's, whose gap is 0.92 eV with the supercell's settings. These values leave out spin–orbit coupling, which narrows the ground state's gap by 0.09 eV. Unless it is said below, a deep level stays put while those edges move, so its depth changes by that edge's shift.", "The formation energies and levels are from single points in our DFT code with r²SCAN+rVV10, at the same k-point, on the structures that VASP relaxed: the perfect cell's and the defect's at charges of +3, +2 and +1. The elements' energies are our DFT code's too, as the chemical potentials are. The structures, the spins, the orbitals that decide which states count, the band masses and the relaxation that follows a capture are VASP's. So are r²SCAN's own gap and band edges above.", "The level (+1/0) is shallow: no supercell had that charge, and a hydrogen-like model with a calculated band mass of 0.36 free-electron masses binds it by under 0.01 eV.", "At a charge of +3, its 6 nearest Ba (at first 2.67 Å away) move about 0.3 Å outwards. At a charge of +2, with one unpaired electron and 83% of the atoms' spin on six Ba, its 6 nearest Ba (at first 2.67 Å away) move about 0.2 Å outwards. At a charge of +1, its 6 nearest Ba (at first 2.67 Å away) move about 0.15 Å outwards.", "At a charge of +3 the defect can capture an electron from the conduction-band bottom, which frees 1.13 eV. The atoms then move, and give 0.41 eV to phonons, so the emission peaks at 0.72 eV. Of that relaxation, 0.13 eV is the correction for the cell's size, mostly for the ions' polarisation beyond it. The motion and its forces are only those within the cell. By the forces that set off that motion, the phonons' mean energy is 23 meV, and so the Huang–Rhys factor is 18. That makes the band 0.23 eV wide at half its height in the cold, and 0.35 eV at 300 K. The two states' parabolas cross 0.32 eV up, which is the classical barrier to capture without light. Any error in HSE06's gap passes into these energies. Stiff modes rule the phonons' mean energy, so the Huang–Rhys factor is a lower bound. In our tests in GaN, this method's emission peaks were 0.15 to 0.9 eV too low.", "No run was made at a charge of 0, so a deeper state there isn't ruled out. No run was made at a negative charge, since the search stops where PBEsol shows no level of the defect's own for more electrons, so such a state isn't ruled out. No search was made for a distortion that traps its electron on the host's atoms, and one so light is taken to stay free.", "N₂ is taken as no richer than at 1000 K and 1 bar, and all else is at 0 K. With the Fermi level less than 1.02 eV above the valence-band top its energy is below zero, so it would form until it had pushed the Fermi level back.", "The remaining notes are on the crystal's structure and ground state.", "Learned potentials relaxed some other structures of this formula and put them higher, and DFT didn't calculate them, so one may still be lower."]}, "run_times": {"this_property": ["Our DFT code, r²SCAN single point, 2 runs (10 atoms): 8 s (36 k-points) and 11 s (150 k-points) on 4 vCPUs.", "Our DFT code, r²SCAN single point with band energies, 2 runs (10 atoms, 36 k-points): 10 s (bands at 3 k-points) and 16 s (bands at 40 k-points) on 4 vCPUs (AMD EPYC).", "Our DFT code, HSE06 single point with band energies (10 atoms, 4×4×4 k-mesh, bands at 2 k-points): 89 s on 16 vCPUs (AMD EPYC).", "Our DFT code, r²SCAN single point with band energies (10 atoms, 80 k-points, bands at 4 k-points): 9 s on 4 vCPUs (AMD EPYC).", "Our DFT code, r²SCAN DFPT Γ-point phonons, permittivity and Born charges with their ground state (10 atoms, 80 k-points, 252-point k-mesh for the density and further k-points of its own for the field's response): 62 s on 16 vCPUs (AMD EPYC).", "pydefect, finite-size charge corrections, 13 runs: 2 to 4 s each on 4 vCPUs (AMD EPYC), summing to 39 s.", "Our DFT code, r²SCAN+rVV10 single point, 4 runs (1 k-point): from 17 s (50 atoms) to 47 s (49 atoms, spin-polarised, charged cell) on 4 vCPUs (Intel Xeon), summing to 1.8 min.", "Our DFT code, r²SCAN+rVV10 single point with band energies (10 atoms, 80 k-points, bands at 4 k-points): 8 s on 4 vCPUs (Intel Xeon).", "Its runs, timed or not, include those on the perfect crystal, and any on an element, but not those behind its hull of competing phases."]}}